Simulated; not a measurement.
{"formula": "Ag3Mg2SbO6", "space_group": "P3_112", "property": "thermal expansion", "method": {"name": "the quasi-harmonic approximation to first order (Grüneisen's relation), by finite displacements in r²SCAN", "program": "The DFT code for the forces and stresses, with our own scripts for the phonons and their sums", "known_error": "In our test of r²SCAN on 31 insulators without moments, mostly simple and all bonded in three dimensions, the mean coefficient near 300 K was typically 9% from the measured one, and nine in ten were within 20%, while the seven whose axes were compared, all uniaxial, were typically 1 × 10⁻⁶/K off along an axis and 4 at worst, which a crystal that expands more may exceed."}, "notes": ["The phonons are frozen waves at 2 special wavevectors, in supercells of up to 72 atoms, with the crystal pulled and pushed by up to 0.8%.", "The modes and the stiffness are kept as at 0 K, so above 300 K a real crystal's coefficient usually rises further than these do.", "The full quasi-harmonic approximation, which lets the crystal soften as it swells and here, as a simplification, takes each frequency as a straight line in the strain, tends to overshoot in insulators.", "The listed modes are at the volume of 0 K, and their Grüneisen parameters are for pressure from all sides. A single mode's is less sure than a group's, above all at a low frequency.", "Left out are defects, melting and other changes of phase, and any anharmonicity beyond the modes' shift with strain.", "A mean coefficient is over the directions, and at one temperature unless a range is named. The bulk moduli are Reuss's bound. Those at 0 and 300 K are the static lattice's at those temperatures' volumes, so they have only the softening that comes from swelling. The modes are grouped by frequency, and their Grüneisen parameters are weighted by heat capacity. Those, the thermal pressures and any compliances are at the volume of 0 K with zero-point motion, and the mean coefficient is the thermal pressure over three times the modulus there.", "The values leave out spin–orbit coupling.", "The remaining notes are on the crystal's structure and ground state.", "r²SCAN puts Cu's and Ag's filled d levels too high, so such a compound's gap is typically 0.8 to 1.5 eV too narrow, and can close."], "caution": "Some of these results are doubtful; see the notes after them.", "structure": {"cell": {"a": 5.356, "c": 18.71}, "sites": [["Ag", "3a", 0.107, 0.893, "1/3"], ["Ag", "3a", 0.4441, 0.5559, "1/3"], ["Ag", "3a", 0.7813, 0.2187, "1/3"], ["Mg", "3b", 0.4451, 0.5549, "5/6"], ["Mg", "3b", 0.7784, 0.2216, "5/6"], ["Sb", "3b", 0.1118, 0.8882, "5/6"], ["O", "6c", 0.0957, 0.2079, 0.5549], ["O", "6c", 0.1118, 0.5424, 0.1117], ["O", "6c", 0.4314, 0.2074, 0.8883]], "relaxed_in": "r²SCAN", "starting_structure": "a guess, made by putting other elements into another crystal's structure, and relaxing or resizing it with learned potentials"}, "values": {"mean_linear_expansion_at_300_K_1e-6_per_K": 8.6, "expansion_by_axis_at_300_K_1e-6_per_K": {"a": 11.8, "b": 11.8, "c": 2.3}, "thermal_pressure_by_axis_at_300_K_MPa_per_K": {"a": 3.0, "b": 3.0, "c": 2.3}, "compliances_at_0_K_per_TPa": {"S11 + S12": 4.38, "S13": -0.67, "S33": 2.8}, "mean_linear_expansion_by_temperature_1e-6_per_K": {"100 K": null, "200 K": 6.8, "300 K": 8.6, "400 K": 9.6, "500 K": 10.1, "700 K": 10.6, "1000 K": 10.9, "1300 K": 11.0}, "mean_linear_expansion_from_300_to_1000_K_1e-6_per_K": 10.3, "fully_quasi_harmonic_expansion_at_300_K_1e-6_per_K": 9.0, "mean_gruneisen_parameter_at_300_K": 1.17, "mean_frequency_by_third_of_the_modes_cm-1": {"lowest": 110, "middle": 336, "highest": 550}, "gruneisen_parameter_by_third_of_the_modes": {"lowest": 0.9, "middle": 1.5, "highest": 1.1}, "part_of_mean_expansion_by_third_of_the_modes_1e-6_per_K": {"lowest": 2.9, "middle": 3.7, "highest": 2.1}, "thermal_pressure_at_300_K_MPa_per_K": 2.9, "zero_point_swelling_percent_of_volume": 0.83, "volume_at_300_K_Å3_per_atom": 13.07, "density_at_300_K_g_per_cm3": 6.24, "static_bulk_modulus_GPa": 116, "bulk_modulus_at_0_K_GPa": 113, "bulk_modulus_at_300_K_GPa": 111, "heat_capacity_at_constant_pressure_at_300_K_J_per_K_mol_atoms": 19.8, "specific_heat_at_300_K_J_per_g_K": 0.402, "calculated_wavevectors": [{"at": "A", "percent_of_zone": 25.0, "modes_as_cm-1_and_gruneisen_parameter": [[13, -4.4], [13, -4.4], [13, -4.4], [13, -4.3], [36, -4.5], [36, -4.5], [59, -0.8], [59, -0.8], [69, 1.3], [69, 1.3], [79, 2.8], [80, 3.0], [80, 3.0], [82, 2.0], [82, 2.0], [82, 2.1], [83, -0.2], [83, -0.7], [83, -0.1], [83, -0.1], [91, 2.0], [91, 2.0], [92, 1.7], [93, 2.0], [95, 1.7], [95, 1.7], [148, 1.1], [148, 1.1], [148, 1.1], [149, 1.1], [149, 1.1], [149, 1.1], [179, 0.31], [180, 1.13], [191, 0.21], [191, 0.21], [218, 0.07], [218, 0.07], [218, 0.07], [245, 1.31], [303, 1.31], [303, 1.31], [329, 1.27], [330, 1.02], [330, 1.02], [330, 0.86], [331, 0.88], [331, 0.88], [331, 1.54], [335, 1.91], [335, 1.91], [339, 2.22], [339, 1.97], [339, 1.97], [344, 1.28], [344, 1.36], [344, 1.36], [380, 2.04], [380, 1.87], [380, 1.87], [382, 1.79], [382, 1.79], [382, 1.7], [385, 1.82], [386, 1.98], [386, 1.98], [388, 2.15], [388, 2.15], [389, 2.17], [411, 1.13], [411, 1.13], [411, 1.1], [419, 1.52], [420, 1.47], [420, 1.47], [431, 1.39], [431, 1.39], [436, 1.38], [488, 1.26], [492, 1.21], [492, 1.21], [495, 1.11], [495, 1.11], [495, 1.08], [498, 1.19], [498, 1.19], [499, 1.19], [528, 1.15], [535, 1.04], [535, 1.04], [536, 1.16], [536, 1.16], [540, 1.0], [555, 1.21], [555, 1.21], [566, 1.25], [614, 0.96], [623, 0.98], [623, 0.98], [633, 1.0], [633, 1.0], [638, 1.0], [679, 0.93], [679, 0.93], [699, 0.95], [701, 0.98], [718, 0.99], [718, 0.99]]}, {"at": "L", "percent_of_zone": 75.0, "modes_as_cm-1_and_gruneisen_parameter": [[63, 1.4], [64, 1.4], [66, 1.2], [66, 1.1], [68, 0.9], [69, 0.7], [71, 2.1], [73, 1.4], [75, 1.6], [75, 1.5], [78, 1.4], [78, 2.0], [80, 1.9], [82, 2.2], [87, 1.3], [91, 1.9], [94, 1.8], [96, 2.6], [100, 1.4], [101, 1.9], [108, 0.6], [110, 0.5], [134, 0.7], [137, 0.7], [143, 0.5], [148, 0.7], [149, 1.1], [152, 1.1], [153, 0.7], [161, 1.0], [184, 0.71], [186, 0.72], [191, 0.81], [198, 0.57], [208, 0.51], [220, 0.62], [226, 1.32], [231, 1.26], [231, 1.2], [234, 0.67], [236, 0.73], [257, 0.84], [259, 0.89], [264, 1.02], [264, 1.06], [279, 1.07], [279, 1.03], [280, 1.04], [327, 1.82], [328, 1.72], [328, 1.09], [331, 1.01], [331, 1.79], [332, 1.0], [354, 1.29], [355, 1.26], [359, 1.2], [363, 2.07], [368, 2.0], [368, 1.99], [370, 2.16], [374, 2.01], [376, 1.84], [379, 2.19], [381, 2.14], [389, 1.78], [423, 2.05], [424, 1.83], [426, 2.0], [426, 1.94], [427, 1.69], [428, 1.81], [430, 1.55], [432, 0.99], [435, 1.54], [436, 1.46], [438, 1.19], [442, 1.23], [495, 1.46], [503, 1.4], [506, 1.41], [509, 1.2], [516, 1.1], [517, 1.06], [518, 1.02], [520, 1.18], [522, 1.02], [544, 0.97], [546, 0.99], [546, 1.01], [549, 1.09], [552, 1.05], [553, 1.08], [560, 1.13], [563, 1.14], [572, 1.16], [587, 0.94], [591, 0.99], [591, 1.01], [619, 0.96], [624, 1.01], [625, 1.02], [632, 1.02], [633, 0.99], [636, 1.01], [679, 0.84], [684, 0.85], [689, 0.86]]}]}, "ground_state": {"method": "r²SCAN", "program": "dft", "energy_above_hull_meV_per_atom": 0, "magnetic_order": "none"}, "notes_on_the_results": {"notes": ["As a check, a set that samples the zone more coarsely (one special wavevector, in a supercell of 72 atoms) gives a mean coefficient of 9.4 × 10⁻⁶/K and a mean Grüneisen parameter of 1.27, both at 300 K. Along an axis the two sets' coefficients differ by up to 1.4 × 10⁻⁶/K. Both sets were chosen by the learned potentials PET-OMAD and PET-MAD, which give 10.4 and 10.2 × 10⁻⁶/K for the mean coefficient at 300 K, on structures that the potentials relaxed and DFT didn't.", "At 100 K these wavevectors give a mean coefficient of 3.3 × 10⁻⁶/K, which may be far off and isn't counted as a result, since they stand poorly for the lowest modes.", "In the coarser set of wavevectors, the Grüneisen parameters of the groups of modes differ by up to 0.25, and their mean frequencies by up to 5%.", "Modes with a negative Grüneisen parameter cancel 7% of what the rest adds to the mean coefficient. In the coarser set that share is 0%.", "In DFT the crystal has no imaginary mode at the wavevectors that were calculated for these numbers, near the volume that zero-point motion gives it. It is stable throughout the zone in the learned potentials PET-OMAD, PET-MAD and PET-OMat, on structures that the potentials relaxed and DFT didn't.", "A separate calculation of its harmonic spectrum, by frozen waves, found no imaginary mode at its own wavevectors."]}, "run_times": {"this_property": ["The learned potential PET-OMAD, relaxation, and quasi-harmonic phonons in supercells (36-atom unit cell): 4.0 min on 16 vCPUs (AMD EPYC).", "The learned potential PET-MAD, relaxation, and quasi-harmonic phonons in supercells (36-atom unit cell): 7.1 min on 16 vCPUs (AMD EPYC).", "The learned potential PET-OMat, relaxation, and quasi-harmonic phonons in supercells (36-atom unit cell): 3.9 min on 16 vCPUs (AMD EPYC).", "r²SCAN single point, 564 runs: from 8 s (36 atoms, 75 k-points) to 5.9 min (72 atoms, 36 k-points) on 16 vCPUs, summing to 12 h.", "Together these used 191 vCPU-hours."]}}